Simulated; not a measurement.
{"material": "amorphous SiO₂/largely crystalline HfO₂ with an oxide layer of 75% Mg and 25% La", "family": "dipole layers between amorphous silica and largely crystalline hafnia", "design": {"dopant": "La", "codopant": "Mg", "share": 75}, "added_cations_1e14_per_cm2": {"La": 1.81, "Mg": 5.44}, "method": "Learned potentials made this structure. NEP89 quenched the two films, and PET-MAD relaxed them, and then, with every mass set to 25 u, melted the middle of the stack at 5000 K, held it at 3200 K for 4.5 ps, cooled it to 1400 K in 9 ps and then to 100 K, and relaxed it. r²SCAN at 500 eV (PAW, Γ point, dipole correction) then relaxed it for up to 12 steps, towards 0.12 eV/Å. Atoms tagged 0 stayed where the potentials put them, and those tagged 2 moved as one body. The undoped stacks' and crystalline oxides' values were calculated beforehand in the DFT code, with the same PAW files. A threshold shift is the vacuum step of a blank, which is the same stack with a layer of HfO₂, less this stack's.", "check_against_measurements": "This method missed its check: for six elements, differences between mean shifts were 0.32 V off, where 0.25 was allowed and predicting no change gives 0.44. That supports a large change's direction, and not its size. The other quantities are unchecked.", "limits": "There is no silicon channel, gate metal or fixed charge, and the layer was put at the interface by hand. The potentials have no explicit long-range electrostatics. PET-MAD's energies favour large dipoles more than r²SCAN's do, so it probably exaggerates differences between layers. The slab's free faces can set its gap. The melt's height is fixed by an assumed volume for each oxide, which the added thickness mostly repeats.", "note": "This is one small glass. Its step scatters from glass to glass by 0.6 to 1.2 V, depending on the layer, so only the mean of many is a prediction. A state's shares are as the DFT code divides it among the atoms, and another division would give other shares.", "zero_of_the_shifts": "The blank only adds HfO₂ to HfO₂, which should shift nothing, yet its vacuum step lies 0.26 ± 0.05 V from that of the stack with no layer, for an unknown cause. So the zero of these shifts is unsure by about that much, and those from the blank were mostly more negative than the measured ones.", "threshold_shift_of_all_cells_V": {"mean": -0.414, "standard_error": 0.083, "cells": 127, "mean_from_the_stack_with_no_layer": -0.152}, "r2SCAN": {"vacuum_step_hafnia_less_silica_eV": -2.043, "slab_gap_eV": 3.179, "highest_filled_state_shares": {"O": 0.94, "Si": 0.04, "Hf": 0.0, "Mg": 0.02, "La": 0.0}, "lowest_empty_state_shares": {"O": 0.43, "Si": 0.0, "Hf": 0.57, "Mg": 0.01, "La": 0.0}, "threshold_shift_V": 0.147, "largest_force_left_eV_per_angstrom": 0.393, "dopants": {"La": {"effective_coordination_number": 4.95, "oxygen_bond_angstrom": 2.455, "share_of_its_oxygens_on_Si": 0.8, "share_of_its_oxygens_on_Hf": 0.4}, "Mg": {"effective_coordination_number": 4.39, "oxygen_bond_angstrom": 2.042, "share_of_its_oxygens_on_Si": 0.55, "share_of_its_oxygens_on_Hf": 0.59}}, "Si_O_Si_bridges": 38, "oxygens_on_one_Si": 20, "O_O_bonds": 0}, "structure_from_the_learned_potentials": {"cell_angstrom": [10.5, 10.5, 29.0], "elements": "O O O O Si Si O Si Si Si Si O O Si O O O O Si O O O Si O O O Si Si O Si Si Si Si O O O O Si O O O Si O Si O O O O Si O O O O O O Si Si O Si O O O O O Si O O O O Si O O Hf O O O O O O O O O O O O O O Hf O Hf O Hf O O Hf O O O O O Hf Hf O Hf O O O O O Hf O Hf Hf Hf O Hf O Hf O Hf O O O O O O Hf Hf Hf O Hf O O O Hf Hf Hf O O O O Hf Hf O O O Mg Mg O O Mg O O La Mg O La O O Mg Mg", "tags": "11100110101111110100100100100100010101110111101110000011010011101010010111211112112221122211221212112121222222211222121212121112221211212112111211111111111111111", "positions_angstrom": [[1.612, 5.299, 11.441], [10.454, 9.397, 9.99], [4.757, 3.52, 14.828], [1.158, 9.436, 7.577], [10.282, 9.322, 8.383], [8.245, 3.079, 14.55], [4.175, 9.974, 10.948], [3.871, 9.848, 6.891], [0.819, 4.354, 12.485], [7.702, 5.45, 6.843], [3.494, 0.367, 9.76], [4.184, 8.46, 13.133], [0.858, 7.085, 9.851], [9.889, 6.72, 13.414], [5.259, 1.034, 17.25], [8.136, 9.933, 13.133], [6.388, 6.367, 6.644], [2.458, 1.301, 13.123], [8.786, 3.986, 9.236], [4.925, 8.612, 6.721], [10.257, 4.638, 9.555], [4.45, 1.598, 9.213], [5.206, 7.167, 7.404], [10.034, 7.711, 12.104], [5.641, 7.363, 8.969], [8.546, 9.056, 5.803], [3.562, 8.639, 11.664], [4.771, 2.083, 7.7], [7.656, 3.997, 6.108], [1.06, 5.493, 9.918], [1.164, 9.407, 5.965], [3.706, 4.853, 8.3], [9.131, 0.048, 6.206], [4.785, 5.008, 9.584], [3.899, 6.18, 7.364], [8.022, 3.539, 10.525], [9.299, 10.493, 7.836], [5.654, 4.458, 13.869], [4.608, 0.693, 14.654], [5.239, 6.02, 14.072], [9.624, 7.906, 7.923], [9.208, 0.616, 13.279], [1.922, 8.692, 11.727], [5.024, 10.437, 16.007], [3.857, 7.267, 10.831], [0.422, 7.996, 5.557], [2.13, 0.979, 10.474], [6.296, 6.274, 11.354], [5.184, 6.518, 10.256], [3.931, 3.467, 7.468], [6.352, 2.299, 7.567], [4.395, 0.877, 6.656], [0.125, 0.099, 5.5], [2.744, 9.601, 5.707], [8.6, 7.116, 14.32], [1.363, 1.369, 11.924], [9.46, 7.758, 6.287], [8.48, 2.085, 13.275], [7.792, 2.586, 6.914], [8.871, 6.288, 6.067], [2.502, 5.351, 16.113], [5.266, 3.674, 12.467], [7.505, 2.312, 15.775], [8.246, 1.367, 5.924], [10.247, 0.035, 16.184], [8.867, 2.793, 8.125], [9.944, 5.183, 12.819], [2.251, 5.004, 8.998], [7.91, 5.144, 8.448], [0.55, 8.232, 10.955], [3.472, 9.816, 8.479], [9.965, 0.677, 14.749], [4.592, 3.984, 19.459], [2.718, 0.574, 18.18], [1.537, 9.314, 23.497], [0.539, 9.388, 19.151], [2.207, 2.402, 16.016], [3.697, 9.538, 16.298], [0.582, 4.25, 17.65], [6.779, 5.816, 23.5], [10.478, 1.091, 17.394], [6.373, 9.497, 15.969], [1.851, 7.564, 21.681], [9.594, 9.319, 23.448], [9.591, 5.823, 23.455], [9.142, 9.42, 16.608], [5.746, 9.487, 19.103], [5.632, 0.566, 23.069], [4.382, 4.073, 21.487], [8.224, 5.819, 21.978], [8.526, 9.126, 19.69], [4.704, 7.609, 19.363], [4.381, 0.566, 21.482], [7.107, 4.068, 21.684], [2.078, 5.809, 18.17], [7.106, 0.567, 21.684], [3.309, 9.211, 19.787], [4.337, 5.826, 23.446], [8.535, 5.848, 19.848], [5.755, 4.199, 17.586], [5.636, 4.068, 23.072], [7.339, 9.087, 17.822], [7.106, 7.568, 21.687], [7.148, 5.677, 18.304], [1.855, 0.566, 21.68], [9.634, 0.567, 21.494], [9.593, 2.317, 23.449], [6.78, 9.318, 23.5], [1.852, 4.07, 21.675], [2.969, 9.315, 21.964], [4.338, 9.318, 23.437], [9.772, 0.46, 19.236], [4.387, 0.627, 19.31], [0.389, 0.566, 23.075], [9.633, 4.07, 21.495], [5.631, 7.567, 23.073], [0.004, 0.506, 12.246], [0.39, 4.066, 23.076], [0.784, 7.417, 17.573], [0.387, 7.564, 23.079], [0.049, 2.308, 19.623], [1.536, 5.812, 23.498], [0.593, 5.878, 19.638], [1.536, 2.319, 23.492], [3.101, 3.962, 18.147], [3.246, 2.317, 19.94], [6.915, 2.332, 17.646], [2.972, 5.817, 21.967], [8.222, 9.318, 21.976], [4.339, 2.318, 23.436], [9.933, 4.198, 19.361], [6.78, 2.317, 23.496], [3.292, 5.853, 19.853], [8.616, 7.191, 17.693], [8.224, 2.317, 21.975], [9.946, 7.569, 19.278], [2.971, 2.319, 21.962], [6.141, 7.382, 17.833], [7.948, 0.723, 18.356], [9.634, 7.564, 21.494], [8.256, 3.808, 18.303], [2.219, 9.161, 17.783], [1.026, 3.903, 15.655], [4.381, 7.566, 21.484], [0.745, 2.888, 11.837], [1.19, 9.777, 16.009], [1.777, 2.287, 18.222], [9.878, 7.599, 16.06], [7.267, 4.308, 14.1], [9.668, 3.644, 15.092], [2.542, 0.564, 15.069], [3.351, 7.429, 17.869], [5.767, 2.284, 19.445], [6.683, 8.251, 13.62], [6.431, 4.291, 11.076], [1.773, 4.393, 13.795], [2.959, 6.618, 14.218], [0.587, 6.957, 14.506], [5.806, 5.738, 19.741], [3.921, 3.755, 16.44], [4.28, 2.174, 13.44]]}, "structure_after_r2SCAN": {"cell_angstrom": [10.5, 10.5, 29.0], "elements": "O O O O Si Si O Si Si Si Si O O Si O O O O Si O O O Si O O O Si Si O Si Si Si Si O O O O Si O O O Si O Si O O O O Si O O O O O O Si Si O Si O O O O O Si O O O O Si O O Hf O O O O O O O O O O O O O O Hf O Hf O Hf O O Hf O O O O O Hf Hf O Hf O O O O O Hf O Hf Hf Hf O Hf O Hf O Hf O O O O O O Hf Hf Hf O Hf O O O Hf Hf Hf O O O O Hf Hf O O O Mg Mg O O Mg O O La Mg O La O O Mg Mg", "tags": "11100110101111110100100100100100010101110111101110000011010011101010010111211112112221122211221212112121222222211222121212121112221211212112111211111111111111111", "positions_angstrom": [[1.639, 5.106, 11.423], [10.429, 9.323, 9.992], [4.715, 3.032, 14.754], [1.158, 9.436, 7.577], [10.282, 9.322, 8.383], [8.133, 2.735, 14.482], [4.161, 9.929, 10.984], [3.871, 9.848, 6.891], [0.832, 4.112, 12.401], [7.702, 5.45, 6.843], [3.514, 0.329, 9.761], [4.176, 8.245, 13.102], [0.891, 7.02, 9.88], [9.99, 6.48, 13.337], [5.16, 0.394, 17.147], [8.083, 9.619, 12.963], [6.388, 6.367, 6.644], [2.364, 1.039, 13.027], [8.786, 3.986, 9.236], [4.925, 8.612, 6.721], [10.256, 4.605, 9.547], [4.45, 1.598, 9.213], [5.206, 7.167, 7.404], [10.076, 7.56, 12.102], [5.641, 7.363, 8.969], [8.546, 9.056, 5.803], [3.53, 8.551, 11.661], [4.771, 2.083, 7.7], [7.656, 3.997, 6.108], [1.066, 5.429, 9.94], [1.164, 9.407, 5.965], [3.706, 4.853, 8.3], [9.131, 0.048, 6.206], [4.799, 4.985, 9.572], [3.899, 6.18, 7.364], [7.975, 3.554, 10.507], [9.299, 10.493, 7.836], [5.514, 4.092, 13.841], [4.419, 0.234, 14.608], [5.083, 5.635, 14.156], [9.624, 7.906, 7.923], [9.146, 0.296, 13.179], [1.905, 8.681, 11.72], [4.899, 9.854, 15.861], [3.805, 7.247, 10.729], [0.422, 7.996, 5.557], [2.092, 0.857, 10.39], [6.222, 6.234, 11.376], [5.144, 6.502, 10.226], [3.931, 3.467, 7.468], [6.352, 2.299, 7.567], [4.395, 0.877, 6.656], [0.125, 0.099, 5.5], [2.744, 9.601, 5.707], [8.664, 6.802, 14.231], [1.284, 1.174, 11.82], [9.46, 7.758, 6.287], [8.424, 1.76, 13.212], [7.792, 2.586, 6.914], [8.871, 6.288, 6.067], [2.39, 4.832, 16.076], [5.175, 3.417, 12.383], [7.416, 1.867, 15.662], [8.246, 1.367, 5.924], [10.184, -0.497, 16.07], [8.867, 2.793, 8.125], [9.968, 4.963, 12.73], [2.251, 5.004, 8.998], [7.91, 5.144, 8.448], [0.552, 8.169, 10.955], [3.472, 9.816, 8.479], [9.879, 0.214, 14.671], [4.486, 3.371, 19.333], [2.66, -0.015, 18.008], [1.442, 8.694, 23.374], [0.435, 8.803, 19.06], [2.068, 1.915, 15.907], [3.657, 8.807, 16.128], [0.467, 3.668, 17.562], [6.685, 5.195, 23.377], [10.41, 0.524, 17.313], [6.288, 8.964, 15.816], [1.757, 6.943, 21.557], [9.5, 8.698, 23.324], [9.496, 5.203, 23.331], [9.096, 8.886, 16.542], [5.642, 8.865, 18.992], [5.537, -0.054, 22.945], [4.287, 3.453, 21.364], [8.129, 5.199, 21.855], [8.418, 8.53, 19.575], [4.599, 6.999, 19.225], [4.287, -0.054, 21.359], [7.013, 3.448, 21.561], [1.941, 5.202, 18.101], [7.012, -0.053, 21.561], [3.192, 8.602, 19.649], [4.243, 5.206, 23.322], [8.422, 5.259, 19.715], [5.625, 3.602, 17.488], [5.541, 3.447, 22.948], [7.22, 8.5, 17.667], [7.011, 6.947, 21.563], [7.03, 5.081, 18.18], [1.76, -0.054, 21.557], [9.539, -0.053, 21.371], [9.499, 1.697, 23.326], [6.686, 8.697, 23.377], [1.758, 3.45, 21.551], [2.875, 8.695, 21.841], [4.244, 8.698, 23.314], [9.64, -0.139, 19.111], [4.315, 0.037, 19.182], [0.294, -0.055, 22.952], [9.538, 3.45, 21.372], [5.537, 6.946, 22.949], [-0.05, 0.285, 12.175], [0.295, 3.446, 22.952], [0.669, 6.842, 17.481], [0.292, 6.944, 22.955], [-0.106, 1.702, 19.535], [1.441, 5.192, 23.375], [0.464, 5.283, 19.558], [1.442, 1.699, 23.368], [2.977, 3.357, 18.056], [3.144, 1.691, 19.818], [6.792, 1.744, 17.502], [2.878, 5.197, 21.844], [8.127, 8.697, 21.853], [4.244, 1.698, 23.313], [9.811, 3.587, 19.234], [6.686, 1.697, 23.372], [3.197, 5.264, 19.732], [8.49, 6.627, 17.571], [8.129, 1.697, 21.851], [9.817, 6.966, 19.167], [2.876, 1.698, 21.839], [6.01, 6.783, 17.693], [7.824, 0.129, 18.218], [9.54, 6.944, 21.371], [8.111, 3.192, 18.232], [2.087, 8.596, 17.738], [0.937, 3.454, 15.496], [4.286, 6.946, 21.361], [0.671, 2.678, 11.683], [1.149, 9.28, 15.891], [1.644, 1.688, 18.012], [9.787, 7.06, 15.968], [7.14, 3.966, 14.079], [9.522, 3.338, 15.053], [2.381, 0.202, 14.881], [3.227, 6.838, 17.714], [5.665, 1.678, 19.328], [6.742, 7.816, 13.325], [6.308, 4.172, 11.014], [1.708, 3.938, 13.732], [3.113, 6.752, 14.807], [0.676, 6.657, 14.444], [5.705, 5.147, 19.621], [3.778, 3.261, 16.313], [4.222, 1.772, 13.328]]}, "run_times": ["melt and quench of 2 cells with the learned potential PET-MAD, 64 runs (161 atoms): 1,964 to 5,217 s each on 4 vCPUs (AMD EPYC, Intel Xeon).", "r²SCAN relaxation, 127 runs (161 atoms): 102 to 968 s each on 16 vCPUs (AMD EPYC, Intel Xeon).", "HSE06 single point, 4 runs (161 atoms): 380 to 702 s each on 16 vCPUs (AMD EPYC, Intel Xeon)."]}